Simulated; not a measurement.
{"formula": "BeAl2SiN4", "space_group": "I-42m", "property": "piezoelectric response", "method": {"name": "r²SCAN, from the Berry phases and stresses of strained cells, the Born charges and the vibrations at Γ, at 0 K", "program": "dft", "known_error": "In our tests of r²SCAN on three crystals like wurtzite, d₃₃ was 2 to 20% from the measured one, and a soft crystal's coefficients, or those whose electrons' and atoms' parts largely cancel, can be much further off."}, "notes": ["The coefficients are the independent ones of one domain, in Voigt's notation, with x along a and y in the plane of a and b. e is for a held strain, and d for a free crystal. Both change sign in the inverted crystal.", "The remaining notes are on the crystal's structure and ground state.", "The gap in r²SCAN is typically 20 to 30% too narrow, by our tests."], "caution": "Some of these results are doubtful; see the notes after them.", "structure": {"cell": {"a": 4.22, "c": 8.446}, "sites": [["Be", "2a", 0, 0, 0], ["Al", "4d", 0, 0.5, 0.25], ["Si", "2b", 0, 0, 0.5], ["N", "8i", 0.2435, 0.2435, 0.3831]], "relaxed_in": "r²SCAN", "starting_structure": "a calculated one from the Alexandria database"}, "values": {"largest_longitudinal_e_C_per_m2": 0.23, "largest_longitudinal_d_pC_per_N": 0.6, "largest_shear_d_pC_per_N": 1.0, "size_of_hydrostatic_d_pC_per_N": 0.0, "largest_longitudinal_g_mV_m_per_N": 7.2, "largest_thickness_coupling_k2_percent": 0.1, "largest_shear_thickness_coupling_k2_percent": 0.3, "largest_clamped_film_e31f_C_per_m2": 0.21, "largest_harvesting_figure_GPa": 0.59, "e_C_per_m2": {"e14": -0.21, "e36": -0.17}, "d_pC_per_N": {"d14": -1.0, "d36": -0.8}, "elastic_constants_GPa": {"C11": 333, "C12": 155, "C13": 161, "C33": 359, "C44": 210, "C66": 203}}, "ground_state": {"method": "r²SCAN", "program": "dft", "energy_above_hull_meV_per_atom": 50, "magnetic_order": "none"}, "notes_on_the_results": {"notes": ["The longitudinal e is largest in size along (x, y, z) = (0.58, 0.58, 0.58), at −0.23 C/m². Of that, +0.81 comes from the electrons with the atoms held, and −1.04 from the atoms' shifts.", "A plate's most nearly longitudinal thickness vibration has a coupling k² of up to 0.1%, with the plate's normal along (x, y, z) = (0.58, 0.58, 0.57). Along it, the static permittivity with the cell held is 8.6, and the stiffness against stretching is 496 GPa. A shear thickness vibration's k² is up to 0.3%, with the normal along the lattice's [110]. Its motion is along (x, y, z) = (0.00, 0.00, 1.00), with an e of 0.21 C/m² in size and a stiffness at zero field of 210 GPa. The static permittivity along that normal is 8.8.", "In a film that its substrate holds in the plane, the transverse coefficient e₃₁,f, which is the charge on its faces for a stretch in the plane, is up to 0.21 C/m² in size, with the film's normal along a. With that normal, e₃₁,f is −0.21 C/m² for a stretch along (x, y, z) = (0.00, 0.71, 0.71), against +0.21 for one across that. Of the −0.21, +0.70 comes from the electrons with the atoms held, and −0.91 from the atoms' shifts, to which the vibration at 727 cm⁻¹ (73% N and 22% Al, by kinetic energy) gives −0.66. The harvesting figure e₃₁,f²/ε is up to 0.59 GPa, with the normal along a, where the film's relative permittivity is 8.8.", "In size, the largest longitudinal d is 0.6 pC/N, along (x, y, z) = (0.58, 0.58, 0.58). The largest voltage coefficient g of a plate with electrodes on its faces, which is d over the free crystal's permittivity, both along its normal, is 7.2 mV m/N, along (x, y, z) = (0.57, 0.57, 0.59). The largest shear coefficient of any cut is 1.0 pC/N in size, with the field along a, and the shear in the plane normal to the field. The crystal isn't polar, so an equal pressure on all sides gives no polarisation.", "The electrons' and the atoms' parts largely cancel, so e and the figures that follow from it are rough."]}, "run_times": {"this_property": ["r²SCAN DFPT Γ-point phonons, permittivity and Born charges with their ground state (8 atoms, 128 k-points, further k-points of its own for the field's response): 20 s on 4 vCPUs (Intel Xeon Platinum 8124M).", "r²SCAN single point with Berry-phase polarisation, 5 runs (8 atoms, 6×6×6 k-mesh): 5 to 8 s each on 4 vCPUs (AMD EPYC), summing to 33 s.", "Together these used 3.5 vCPU-minutes."]}}